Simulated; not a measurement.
{"formula": "Si2PoSe3", "space_group": "Cm", "property": "relaxed structure and formation energy", "method": {"name": "r²SCAN+rVV10", "program": "our DFT code", "known_error": "On crystals of molecules or chains in our tests, it missed measured formation enthalpies by 0.07 eV per atom and volumes by 3% on average."}, "notes": ["A learned potential took the relaxation's first steps, and DFT finished it. No distortion of lower symmetry was looked for, except any that an order of spins or orbitals brings, so the crystal may be unstable against one.", "The values with spin–orbit coupling rest on a further run, with no atom moved. All the others leave it out. In our tests on six compounds, our DFT code and VASP differed by 0.01 eV per atom on average in the coupling's effect on the formation energy.", "The hull is built from a list of measured and predicted phases of these elements, in the same method. Most of those were relaxed by a learned potential and then loosely by DFT, which in a few left the potential's cell as it was.", "Without spin–orbit coupling, which lowers free atoms of Tl, Pb, Bi and Po, the cohesive energy is too high.", "The density takes Po's mass number as 209.", "A label such as Se1 counts that element's sites, in the structure's order.", "Our list of phases has no other structure of this formula, so none was compared.", "Nearly all the compounds of Po from which the hull is built are copies of like elements' compounds, so a missing competing phase is likelier than usual.", "Polonium has no stable isotope, so this crystal is radioactive."], "caution": "Some of these results are doubtful; see the notes after them.", "structure": {"cell": {"a": 11.352, "b": 6.025, "c": 6.343, "beta": 121.93}, "sites": [["Si", "4b", 0, 0.245, 0], ["Po", "2a", 0.3607, 0, 0.6148], ["Se", "2a", 0.1317, 0, 0.9329], ["Se", "2a", 0.6176, 0, 0.3141], ["Se", "2a", 0.8808, 0, 0.0965]], "relaxed_in": "r²SCAN+rVV10", "before_relaxation": {"source": "a guess, made by putting other elements into another crystal's structure, with its cell estimated from like compounds, by learned potentials and a fit to DFT's volumes", "space_group": "Cm", "cell": {"a": 12.298, "b": 6.051, "c": 6.389, "beta": 121.18}, "sites": [["Si", "4b", 0, 0.2433, 0], ["Po", "2a", 0.362, 0, 0.6283], ["Se", "2a", 0.1195, 0, 0.9267], ["Se", "2a", 0.6154, 0, 0.3007], ["Se", "2a", 0.8949, 0, 0.1093]]}}, "values": {"formation_energy_eV_per_atom": -0.305, "energy_above_hull_meV_per_atom": 77, "cohesive_energy_eV_per_atom": 3.67, "band_gap_eV": 1.24, "gap_is_direct": false, "least_direct_gap_eV": 1.36, "density_g_per_cm3": 4.53, "volume_Å3_per_atom": 30.69, "magnetic_order": "none", "formation_energy_with_spin_orbit_eV_per_atom": -0.281, "band_gap_with_spin_orbit_eV": 1.23, "least_direct_gap_with_spin_orbit_eV": 1.38, "dimensions_of_bonding": 1, "is_polar": true, "nearest_neighbours_Å": {"Si–Se": 2.29, "Si–Po": 2.6}, "neighbours": {"Si": "3 Se (1 at 2.29 and 2 at 2.30 Å) and 1 Po at 2.60 Å [SiSe₃, with angles of 100, 111 and 117°]", "Po": "2 Si at 2.60 Å (73° apart)", "Se1": "2 Si at 2.30 Å (80° apart)", "Se2": "2 Si at 2.30 Å (84° apart)", "Se3": "2 Si at 2.29 Å (80° apart)"}, "shortest_distances_of_other_pairs_Å": {"Si–Si": 2.95}, "lowest_mixture_of_other_formulas": [{"formula": "SiSe2", "space_group": "P2_1/c", "share_of_atoms": 0.75, "formation_energy_eV_per_atom": -0.504, "structure_is_by_analogy": true}, {"formula": "Po", "space_group": "P3_221", "share_of_atoms": 0.167, "formation_energy_eV_per_atom": -0.024, "lies_below_the_elements_reference": true, "structure_is_by_analogy": true}, {"formula": "Si", "share_of_atoms": 0.083}], "energy_above_that_mixture_meV_per_atom": 77}, "notes_on_the_results": {"notes": ["Through its 3 Se, Si shares an edge with 1 Si, and a corner with 1 Si (Si–Se–Si 84°). That count leaves out Po.", "The strongest bonds, judged by their lengths, form chains, and the shortest contact between those is Po–Se at 3.68 Å.", "The formation energy is relative to diamond Si, simple cubic Po and trigonal Se.", "The SiSe₂ in the mixture lies 15 meV per atom below a measured form, which is in space group Ibam (COD 2107125).", "The relaxed crystal is itself among the listed phases, one built by analogy with a form of Si₂TeSe₃.", "No moments survive from a start with parallel spins.", "The band gap is indirect, from a point near k = (0.62, 0, −0.63) to the zone-boundary point k = (1, 0, 0). The least direct gap lies at the zone-boundary point k = (1, 0, 0). Here k is in the reciprocal axes of the conventional cell.", "Spin–orbit coupling narrows the gap in r²SCAN+rVV10 little, if at all. In our tests on such compounds of Pb, Bi or Po, that gap was typically 20 to 30% narrower than HSE06's, which may itself be too wide."]}, "run_times": {"relaxation_and_ground_state": ["The learned potential PET-MAD, first guess at the structure, which DFT may not use (6 atoms): 15 s on 4 vCPUs (AMD EPYC).", "Our DFT code, r²SCAN+rVV10 single point, 2 runs (6 atoms): 36 s (36 k-points) and 95 s (48 k-points, spin-polarised) on 4 vCPUs (Intel Xeon).", "Our DFT code, r²SCAN+rVV10 relaxation, unconverged (6 atoms, 48 k-points, 30 steps): 17 min on 4 vCPUs (Intel Xeon).", "Our DFT code, r²SCAN+rVV10 relaxation (6 atoms, 48 k-points, 2 steps): 70 s on 4 vCPUs (Intel Xeon).", "Our DFT code, r²SCAN+rVV10 relaxation (6 atoms, 192 k-points, 29 steps): 7.2 min on 16 vCPUs (Intel Xeon).", "Our DFT code, r²SCAN+rVV10 single point with band energies, 2 runs (6 atoms, 48 k-points): 44 s (bands at 15 k-points) and 74 s (bands at 116 k-points) on 4 vCPUs (Intel Xeon).", "Our DFT code, r²SCAN+rVV10+SOC single point with band energies (6 atoms, 36 k-points, bands at 12 k-points): 22 s on 16 vCPUs (Intel Xeon).", "Together these used 3.6 vCPU-hours."]}}